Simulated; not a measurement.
{"formula": "V12Sn3As", "space_group": "Pmmm", "property": "altermagnetism and spin splitting", "method": {"name": "r²SCAN", "program": "dft", "known_error": "Its classing of a given order agreed with a second analysis for all 137 antiferromagnets in our tests, so it is as sure as the calculated order and structure."}, "notes": ["The values leave out spin–orbit coupling.", "The remaining notes are on the crystal's structure and ground state.", "r²SCAN can give a metal moments that are too large, or that the real one lacks, and can choose the wrong order."], "values": {"is_altermagnet": false, "largest_spin_moment_within_a_sphere_μB": 1.12, "best_other_order_less_best_altermagnet_meV_per_magnetic_atom": -11}, "structure": {"cell": {"a": 4.895, "b": 4.897, "c": 9.804}, "sites": [["V", "2i", 0.2492, 0, 0], ["V", "2j", 0.2637, 0, 0.5], ["V", "2r", 0, 0.5, 0.1265], ["V", "2r", 0, 0.5, 0.3819], ["V", "4v", 0.5, 0.2572, 0.262], ["Sn", "1f", 0.5, 0.5, 0], ["Sn", "2q", 0, 0, 0.2525], ["As", "1h", 0.5, 0.5, 0.5]], "relaxed_in": "r²SCAN", "starting_structure": "a calculated one, made by putting other elements into a structure from the Materials Project or the Crystallography Open Database and relaxing it with the learned potential PET-OMat"}, "ground_state": {"method": "r²SCAN", "program": "dft", "energy_above_hull_meV_per_atom": 36, "magnetic_order": "antiferromagnetic"}, "notes_on_the_results": {"notes": ["In the calculated order, spins are opposed in all of the V1–V1 pairs at 2.44 Å and in all at 2.45 Å. An element's sites are numbered as they come in the structure. The real crystal's pattern can be another.", "It isn't an altermagnet, since a translation takes one spin's atoms to the other's, which makes the two spins' bands the same at every k-point. Of the orders that were searched, the best altermagnet lies 11 meV per magnetic atom higher. That compares the best order of each sort on the structure and k-points of the search's rougher runs, and so leaves out what each gains by relaxing."]}}